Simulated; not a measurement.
{"material": "amorphous Ti₀.₈Ta₀.₂O₂.₁ on GaN", "family": "amorphous insulators on GaN and silicon carbide", "design": {"channel": "GaN", "host": "Ti", "guest": "Ta", "share": 0.2, "nitrogen": 0}, "what": "band alignment of amorphous Ti₀.₈Ta₀.₂O₂.₁ on GaN(0001)", "method": "The line-up is the mean of 10 stacks in r²SCAN, and the insulator's edges are the median of 6 vibrating cells in dielectric-dependent PBE0. All were quenched with the learned potential PET-MAD. The channel's edges are HSE06's, with spin–orbit coupling. The code is our DFT code, but for the channel's lattice and spin–orbit shift and the permittivity, which are VASP's. The interfaces are abrupt, with no interlayer. A stack has a gap if r²SCAN gives it over 0.3 eV at its one k-point. The others are averaged in, and the barriers are unsound if they are the majority. VASP is version 6.6.1, in our patched build r9 for the channel, and our patched build r10 for the permittivity. Stacks and cells of the glass are tested by their structures, with limits of our own, and those that fail are left out of the means. A stack fails if no chain of bonds leads through its insulator, if it holds a molecule of N₂, or if it partly crystallised. A cell of the glass fails for either of the last two reasons, and also counts as partly crystallised if neighbouring cations' bond-order vectors q₆ overlap by over 0.5 on average. One with a bond between two anions is also run in r²SCAN on 2×2×2 k-points, and fails unless it has a gap of at least 0.5 eV there. Any that fail several tests are counted under only one. The method's own check against measurements was made without these tests. In 5 of the 6 cells of the glass that count, the conduction edge passes over a different number of empty levels in the snapshot than at rest, so its shift with the vibrations is partly a change of level. PET-MAD gives forces in two ways, as the gradient of its energy and by a quicker direct prediction, which needn't agree with it. The glass alone was quenched with the gradient. The stacks, and the glasses in the method's own check against measurements, were quenched with the direct forces. On average, the middles of the stacks' films are 95% as dense as the glass. The optical permittivity is from r²SCAN in VASP.", "check_against_measurements": {"summary": "Barriers for holes were compared with 18 photoemission values from three groups, mostly of simple oxides on GaN. A change of insulator within one group's values was 0.63 eV off, against 1.03 eV for predicting no change, but among the metal oxides alone it was hardly better than predicting no change. Barriers for electrons failed the same check (1.6 eV off, no better than no change), and oxynitrides, the interface's own dipole and the other properties are unchecked.", "properties": {"barrier for holes": {"bar": "missed, with an error in a change of 0.63 eV, where 0.5 was allowed and predicting no change gives 1.03", "least_change_taken_as_resolved": "0.65 eV"}}, "failed": {"barrier for electrons": "an error in a change of 1.63 eV, against a bar of 0.50 and 1.60 for predicting no change"}}, "known_limit": "Against 12 measured cases on GaN and SiC, ten of this method's conduction edges were within about 0.8 eV, as often high as low. MgO's was about 3 eV too low, and that of an oxide of Al and Ti 1.5 eV too high. So a change in the barrier for electrons between insulators was no better than predicting none.", "caveats": ["By our own rule, a cell is partly crystallised if its cations' strongest Bragg peak is over half a perfect crystal's. Glassy ones have 0.15 to 0.4 of it, and some lie between.", "The hybrid's gaps of these glasses can miss those of real films by about 2 eV either way. Silica's is 9.9 eV against a measured 8.9 (Afanas'ev and Stesmans, 2000), and MgO's barriers on GaN are 2.3 eV for holes and 0.1 for electrons, against a measured 1.2 and 2.8 (Supardan and colleagues, 2019)."], "against_photoemission": "This very pair wasn't compared. In the check's TiO₂ on GaN, the insulator's conduction edge over the channel's valence edge is 0.53 eV above one group's measured value, and the barrier for holes is 0.34 eV above one group's measured value. This design may miss by another amount.", "percent_of_stacks_with_a_gap": 100.0, "channel_gap_ev": 3.154, "values": {"electron_barrier_ev": 0.885, "hole_barrier_ev": 1.074, "insulator_gap_ev": 5.113, "density_g_cm3": 3.971, "optical_permittivity": 4.258}, "standard_errors_of_sampling": {"electron_barrier_ev": 0.069, "hole_barrier_ev": 0.063, "insulator_gap_ev": 0.08, "density_g_cm3": 0.062, "optical_permittivity": 0.055}, "tests_of_the_structures": {"stacks": {"calculated": 10, "passed": 10}, "cells_of_the_glass": {"calculated": 6, "passed": 6}}, "definitions": "The barrier for holes is the channel's valence edge less the insulator's, and that for electrons is the insulator's conduction edge less the channel's. By our own rule, the glass's valence edge passes over one filled level for every 20 anions, which in oxides usually puts it 0.2 to 0.7 eV under the highest, and with nitrogen can put it further. Its conduction edge passes over up to as many empty levels that are spread over fewer than ten atoms.", "run_times": ["r²SCAN and HSE06 on the channel's crystal in our DFT code (4 atoms): 11 s on 16 vCPUs (Intel Xeon).", "melt and quench of the insulator on the channel with PET-MAD, 10 runs (270 atoms): 839 to 1,873 s each on 16 vCPUs (AMD EPYC, Intel Xeon).", "r²SCAN relaxation of the stack in our DFT code, 10 runs (360 atoms): 321 to 959 s each on 16 vCPUs (AMD EPYC, Intel Xeon).", "melt, quench and vibrations of the glass with PET-MAD, on its energy's gradient, 6 runs (93 atoms): 1,934 to 2,154 s each on 4 vCPUs (Intel Xeon).", "r²SCAN relaxation of the glass in our DFT code, 6 runs (93 atoms): 143 to 444 s each on 16 vCPUs (AMD EPYC, Intel Xeon).", "levels of the glass in our DFT code, once with HSE06 and twice with dielectric-dependent PBE0, 6 runs (93 atoms): 207 to 388 s each on 16 vCPUs (AMD EPYC, Intel Xeon)."]}